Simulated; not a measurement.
{"formula": "Ba3Sr4In", "space_group": "P4/mmm", "property": "relaxed structure and formation energy", "method": {"name": "r²SCAN", "program": "dft", "known_error": "On alloys and other crystals with few anions or none in our tests, it missed measured formation enthalpies by 0.05 eV per atom and volumes by 1.5% on average. Its competing phases and elements may have used any of our builds. Put on one zero, their energies agreed within 0.13 meV per atom in nine of ten, but about one magnetic run in fifty ended in another state."}, "notes": ["A learned potential took the relaxation's first steps, and DFT finished it. No distortion of lower symmetry was looked for, except any that an order of spins or orbitals brings, so the crystal may be unstable against one.", "The hull is built from a list of measured and predicted phases of these elements, in the same method. Most of those were relaxed by a learned potential and then loosely by DFT, which in a few left the potential's cell as it was.", "The states at the Fermi level are averaged over about 0.1 eV.", "A label such as Ba1 counts that element's sites, in the structure's order.", "The formation energy is relative to bcc Ba, fcc Sr (ferromagnetic in r²SCAN, unlike the real metal; the moments lower that metal by about 8 meV per Sr atom) and tetragonal In.", "Our list of phases has no other structure of this formula, so none was compared."], "caution": "Some of these results are doubtful; see the notes after them.", "values": {"formation_energy_eV_per_atom": -0.153, "energy_above_hull_meV_per_atom": 29, "cohesive_energy_eV_per_atom": 2.11, "band_gap_eV": 0.0, "states_at_fermi_level_per_eV_per_atom": 0.3, "unenhanced_sommerfeld_coefficient_mJ_per_K2_per_mol_of_atoms": 0.72, "density_g_per_cm3": 3.37, "volume_Å3_per_atom": 54.05, "magnetic_order": "antiferromagnetic", "kind_of_order_is_decided_in_this_method": true, "net_moment_μB_per_formula_unit": 0.0, "dimensions_of_bonding": 3, "is_polar": false, "nearest_neighbours_Å": {"Sr–In": 3.53, "Sr–Sr": 3.97, "Ba–Ba": 4.13}, "neighbours": {"Ba1": "4 Ba at 4.13 Å and 8 Sr at 4.58 Å [cuboctahedron]", "Ba2": "4 Ba at 4.13 Å and 8 Sr (4 at 4.58 and 4 at 4.65 Å) [cuboctahedron]", "Sr1": "4 Sr at 4.13 Å and 8 Ba at 4.58 Å [cuboctahedron]", "Sr2": "4 In at 3.53 Å, 5 Sr (1 at 3.97 and 4 at 4.13 Å) and 4 Ba at 4.65 Å", "In": "8 Sr at 3.53 Å [cube]"}, "lowest_mixture_of_other_formulas": [{"formula": "Sr28In11", "space_group": "Imm2", "share_of_atoms": 0.443, "formation_energy_eV_per_atom": -0.388, "structure_is_from": "the Materials Project"}, {"formula": "BaSr", "space_group": "C2/m", "share_of_atoms": 0.293, "formation_energy_eV_per_atom": -0.016, "structure_is_by_analogy": true}, {"formula": "Ba13Sr2", "space_group": "P-1", "share_of_atoms": 0.263, "formation_energy_eV_per_atom": -0.022, "structure_is_from": "Alexandria"}], "energy_above_that_mixture_meV_per_atom": 29}, "structure": {"cell": {"a": 4.133, "c": 25.31}, "sites": [["Ba", "1a", 0, 0, 0], ["Ba", "2g", 0, 0, 0.2786], ["Sr", "2h", 0.5, 0.5, 0.1395], ["Sr", "2h", 0.5, 0.5, 0.4216], ["In", "1b", 0, 0, 0.5]], "relaxed_in": "r²SCAN", "before_relaxation": {"source": "a calculated one from the Alexandria database", "space_group": "P4/mmm", "cell": {"a": 4.238, "c": 23.519}, "sites": [["Ba", "1a", 0, 0, 0], ["Ba", "2g", 0, 0, 0.2762], ["Sr", "2h", 0.5, 0.5, 0.1374], ["Sr", "2h", 0.5, 0.5, 0.4179], ["In", "1b", 0, 0, 0.5]]}}, "notes_on_the_results": {"notes": ["Only some starts reach its moments, and DFT often gives such a metal moments that the real one lacks, so this one's may not be real."]}, "run_times": {"relaxation_and_ground_state": ["The learned potential PET-MAD, first guess at the structure, which DFT may not use (8 atoms): 14 s on 4 vCPUs (AMD EPYC).", "r²SCAN single point, 8 runs: from 8 s (8 atoms, 72 k-points, light settings) to 52 s (8 atoms, 144 k-points, spin-polarised, light settings) on 4 vCPUs (AMD EPYC), summing to 4.5 min.", "r²SCAN single point, 4 runs (16 atoms, spin-polarised, light settings): from 15 s (49 k-points) to 23 s (50 k-points) on 16 vCPUs (AMD EPYC), summing to 79 s.", "r²SCAN relaxation, 5 runs: from 14 s (8 atoms, 196 k-points, 5 steps) to 46 s (8 atoms, 196 k-points, spin-polarised, 4 steps) on 16 vCPUs (AMD EPYC), summing to 2.7 min.", "r²SCAN relaxation (8 atoms, 98 k-points, 5 steps): 24 s on 4 vCPUs (AMD EPYC).", "r²SCAN single point with band energies (16 atoms, 144 k-points, bands at 56 k-points, spin-polarised): 42 s on 16 vCPUs (AMD EPYC).", "Together these used 96 vCPU-minutes."]}}